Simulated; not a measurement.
{"material": "amorphous Ta₃₉Zr₃₃Hf₂₈ oxide", "family": "optical oxide films and glasses", "design": {"base": "Hf", "second": "Zr", "second_percent": 33, "third": "Ta", "third_percent": 39, "fourth": null, "fourth_percent": 0}, "nominal_atomic_percent": {"Hf": 8.76, "O": 68.7, "Ta": 12.21, "Zr": 10.33}, "method": "The learned potential PET-MAD-S 1.6 cooled 6 melts of about 98 atoms (starting temperature 4300 to 4500 K) at 96 to 99 K/ps, with its pressure corrected to DFT's, to 45% of their starting temperature, and then to 300 K in a few ps. r²SCAN+rVV10 then relaxed each glass's atoms and volume at 0 K. Springs kept the hot anions from pairing. So fast a quench leaves more disorder than a real glass has, and the composition may really crystallise or unmix. VASP then calculated the cells in r²SCAN+rVV10 at one k-point, without spin. A cell counts as relaxed if no force is over 0.15 eV/Å. A learned potential proposes how the ions follow a strain or a field, and directions in which it slides are pinned. That can leave one cell's modulus a fifth too high. The moduli are Voigt's averages, an upper bound. Neighbours are counted within 1.32 times the cation's usual distance to its three nearest anions, and their means are over the cations. The mean bond length averages each kind of bond's median. The formation energy is from the elements' crystals and molecules, whose runs had their own cutoff and k-meshes, with no correction. The electrons' responses are plain r²SCAN's. The spectrum is of independent electrons on a finer mesh, with the empty bands raised by HSE06's shift. Tauc's line is fitted where α is 30,000 to 200,000 per cm, and no gap is given where it ends well below the cells' lowest transitions. The index is at 633 nm, from ε∞ in a finite field, with that spectrum's dispersion.", "check_against_measurements": {"summary": "Against measurements on dense films and bulk glasses of oxides and oxynitrides, this method's mean error, and its root-mean-square error in a change, were: density 1% low and 5% (45 cases); Young's modulus 18% low and 21% (29 cases); index 1% high and 3% (34 cases); dielectric constant κ 3% low and 37% (76 cases); Tauc gap 13% low and 23% (31 cases, and 1 with no value). Over amorphous materials of all sorts, they were 1% high and 2% for 50 bond lengths, and 1% high and 13% for 53 coordination numbers. No formation energy or thermal conductivity was compared.", "properties": {"density": {"bar": "met", "least_change_taken_as_resolved": "12%"}, "Young's modulus": {"bar": "missed, with an error in a change of 21% (23% among films), against a bar of 11% and 64% for predicting no change", "least_change_taken_as_resolved": "26%"}, "refractive index": {"bar": "missed, with an error in a change of 4.1% among films, against a bar of 3.5% and 19% for predicting no change", "least_change_taken_as_resolved": "7%"}, "dielectric constant κ": {"bar": "missed, with an error in a change of 37% (45% among films), against a bar of 15% and 90% for predicting no change", "least_change_taken_as_resolved": "57%"}, "Tauc gap": {"bar": "missed, with an error in a change of 23%, against a bar of 9% and 39% for predicting no change", "least_change_taken_as_resolved": "26%"}, "mean bond length": {"bar": "missed, with an error in a change of 2.7% among films, against a bar of 2% and 22% for predicting no change", "least_change_taken_as_resolved": "4%"}, "mean coordination number": {"bar": "missed, with an error in a change of 13% (15% among films), against a bar of 10% and 69% for predicting no change", "least_change_taken_as_resolved": "17%"}}}, "known_limit": "In the comparison with measurements, five of nine films with much La or Zr had a calculated κ of 1.6 to 1.8 times the measured one, though two of LaLuO₃ had a third too little. So a rise in κ that comes from adding either may not be real.", "density_g_per_cm3": {"mean": 7.629, "standard_error": 0.058, "cells": 6}, "youngs_modulus_gpa": {"mean": 126.487, "standard_error": 3.644, "cells": 5}, "refractive_index": {"mean": 2.143, "standard_error": 0.014, "cells": 4}, "static_dielectric_constant": {"mean": 20.117, "standard_error": 0.492, "cells": 4}, "tauc_gap_ev": {"mean": 4.889, "standard_error": 0.081, "cells": 4}, "mean_coordination": {"mean": 6.297, "standard_error": 0.034, "cells": 6}, "mean_bond_length_angstrom": {"mean": 2.074, "standard_error": 0.004, "cells": 6}, "formation_energy_ev_per_atom": {"mean": -3.416, "standard_error": 0.005, "cells": 6}, "reuss_lower_bound_on_youngs_modulus_gpa": 117.36, "neighbours": {"Hf": {"O": {"number": 6.5, "median_distance_angstrom": 2.114}}, "O": {"Hf": {"number": 0.833, "median_distance_angstrom": 2.114}, "Ta": {"number": 1.057, "median_distance_angstrom": 1.984}, "Zr": {"number": 0.98, "median_distance_angstrom": 2.136}}, "Ta": {"O": {"number": 5.958, "median_distance_angstrom": 1.984}}, "Zr": {"O": {"number": 6.525, "median_distance_angstrom": 2.136}}}, "spectrum": {"note": "Near and below the gap it includes the defect states that so fast a quench leaves.", "photon_energy_ev": [3.9, 4.4, 4.9, 5.4, 5.9, 6.4, 6.9, 7.4, 7.9], "epsilon_2": [0.0, 0.0, 0.053, 0.547, 2.038, 3.682, 4.976, 5.551, 5.472]}, "notes_on_the_results": {"remarks": ["Cell 6 gave no elastic constants. They came out unstable, which this method's noise can cause.", "HSE06's highest filled and lowest empty levels at Γ, which may be a defect's, lie 4.92, 4.77, 4.73, 4.80 eV apart in the cells. It puts the six levels on each side of the gap 1.08 eV further apart, on average, than r²SCAN does.", "Tauc's line is fitted to the cells' mean r²SCAN spectrum of independent electrons, raised by that much, where α is 30,000 to 200,000 cm⁻¹. α first reaches 10,000 cm⁻¹ at 5.00 eV and 100,000 cm⁻¹ at 5.60 eV.", "The cells' own indices are 2.120, 2.144, 2.182, 2.127, and those cells' mean density is 7.612 g/cm³."]}, "run_times": ["melt and quench on the learned potential PET-MAD-S 1.6 (with VASP's single points, to correct its pressure), 6 runs (96 to 99 atoms): 5,385 to 12,243 s each on 4 vCPUs (AMD EPYC, Intel Xeon).", "r²SCAN+rVV10 relaxation in VASP, 6 runs (96 to 99 atoms): 619 to 966 s each on 16 vCPUs (AMD EPYC, Intel Xeon).", "r²SCAN response to a field in VASP, 4 runs (99 atoms): 1,092 to 3,848 s each on 16 vCPUs (AMD EPYC, Intel Xeon).", "r²SCAN+rVV10 force constants in VASP, 4 runs (99 atoms): 466 to 1,033 s each on 16 vCPUs (AMD EPYC, Intel Xeon).", "r²SCAN+rVV10 elastic constants in VASP, 5 runs (99 atoms): 820 to 2,060 s each on 16 vCPUs (AMD EPYC, Intel Xeon).", "HSE06 levels in VASP, 4 runs (99 atoms): 171 to 573 s each on 16 vCPUs (AMD EPYC, Intel Xeon).", "r²SCAN optical spectrum in VASP, 4 runs (99 atoms): 911 to 1,386 s each on 16 vCPUs (AMD EPYC).", "r²SCAN+rVV10 elastic constants in VASP, with no result: 812 s on 16 vCPUs (Intel Xeon)."]}